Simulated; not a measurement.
{"formula": "InAl3P4", "space_group": "P-43m", "property": "a dopant's or impurity's charge states, levels and formation energy", "of": {"defect": "Mn on In's site"}, "series": ["Guests on In's site in InAl3P4 (P-43m)", "Mn on In's site in different crystals"], "results": {"r²SCAN": {"method": {"name": "r²SCAN supercell at one k-point, searched from several starting structures in PBEsol, corrected for its size, and set against HSE06's band edges, with the energies of the states that are stable or nearly so from a larger supercell of 96 atoms", "program": "VASP 6.6.1 for the supercells and the alignment of the band edges, and our DFT code for the host's permittivities, gap in HSE06 and competing phases, with our own scripts for the search, the relaxations and the size correction", "known_error": "As it's run here, against 45 measured levels of 3d metals on a site (19 in Si or Ge), this method was 0.21 eV off on average, or 17% of the gap (101% at worst), and mostly too high, where guessing mid-gap is 24% off. Any that it didn't find in the gap (8) count as at its edge. That missed our pass mark, since it often mistook the change from one guest to another. As it's run here, 30 levels of 3d metals were 0.19 eV from measured ones on average, or 22% of their mean depth, and mostly too high. Any that it didn't find in the gap (1) count as at its edge. The tests of the method as it's run here weren't blind: the calculation, and our rules for which values count, were refined after results on those cases had been seen, though nothing was fitted to them. With earlier builds and no larger supercell, a blind test passed our mark on 28 levels of Ti to Cu, nearly all in tetrahedral semiconductors, whose depths were 0.18 eV from measured ones on average (21% of the mean depth), though both in gaps of over 3.5 eV were 0.8 eV too high. Formation energies were checked only for 8 interstitial 3d metals in Si, and were 0.43 eV (16%) from measured ones on average, and mostly too low.", "formation_energies": "They are VASP's, all lowered by 0.01 eV, which is our DFT code's difference from it on single points at a charge of −1, each with its own elements. That is because VASP's PAW files here are lighter."}, "values": {"host_band_gap_in_HSE06_eV": 2.4, "stable_charges": [1, 0, -1], "transition_levels": [{"charges": "+1/0", "above_valence_band_eV": 0.41, "below_conduction_band_eV": 1.99}, {"charges": "0/-1", "above_valence_band_eV": 0.77, "below_conduction_band_eV": 1.64}], "formation_energy_with_fermi_level_at_valence_band_top_eV": {"+2": 0.96, "+1": 0.84, "0": 1.26, "-1": 2.02, "-2": 5.17}, "formation_energy_with_fermi_level_in_mid_gap_eV": 0.82, "growth_for_these_energies": {"favours_the_defect": "most", "chemical_potentials_from_elements_at_0_K_eV": {"Mn": -1.04, "In": -0.56}, "in_equilibrium_with": ["the phases into which the crystal would decompose, in its place", "solid InP from the Materials Project", "solid MnP (structure from our own calculations)"]}, "unpaired_electrons": {"+1": 3, "0": 4, "-1": 5}}, "bader_charges": {"method": "Bader's partition of r²SCAN's density in our DFT code, on VASP's structures and spins, in units of e. They are usually much smaller than formal charges.", "by_the_cell's_charge": {"+1": {"guest": 0.99, "atom_that_it_replaces": 0.95, "nearest_neighbours": [{"element": "P", "count": 4, "mean_charge": -1.75, "in_the_perfect_crystal": -1.89}]}, "0": {"guest": 1.02, "atom_that_it_replaces": 0.95, "nearest_neighbours": [{"element": "P", "count": 4, "mean_charge": -1.9, "in_the_perfect_crystal": -1.89}]}, "−1": {"guest": 1.01, "atom_that_it_replaces": 0.95, "nearest_neighbours": [{"element": "P", "count": 4, "mean_charge": -2.05, "in_the_perfect_crystal": -1.89}]}}}, "second_code": {"method": "Our DFT code repeated the stable states in r²SCAN as single points on VASP's structures and spins, with its own PAW files and its own energies of the elements. It then searched each for a lower electronic state, with the spin free and the atoms held. The structures, the band edges, any change in a larger supercell and any hydrogen-like estimate are taken from the first calculation, so those aren't checked.", "levels_above_valence_band": {"(+1/0)": {"VASP_eV": 0.41, "dft_eV": 0.42, "difference_as_percent_of_the_gap": 0.3}, "(0/−1)": {"VASP_eV": 0.77, "dft_eV": 0.77, "difference_as_percent_of_the_gap": 0.2}}, "formation_energy_from_the_elements_in_mid_gap": {"VASP_eV": 0.34, "dft_eV": 0.33, "difference_as_percent": -3.5}, "search_by_charge": {"+1": "It found no state more than 0.05 eV lower.", "0": "It found no state more than 0.05 eV lower.", "−1": "It found no state more than 0.05 eV lower."}}}, "HSE06": {"method": {"name": "HSE06 supercell at one k-point, with the atoms relaxed from where r²SCAN left them after a search in PBEsol, and corrected for its size, with r²SCAN's changes of energy in a larger supercell of 96 atoms", "program": "Our DFT code, after the semilocal runs in VASP 6.6.1, with our own scripts for the search, the relaxations and the size correction", "known_error": "As it's run here, against 45 measured levels of 3d metals on a site (19 in Si or Ge), this method was 0.18 eV off on average, or 16% of the gap (101% at worst), where guessing mid-gap is 24% off. Any that it didn't find in the gap (7) count as at its edge. That missed our pass mark, since it often mistook the change from one guest to another. As it's run here, 30 levels of 3d metals were 0.18 eV from measured ones on average, or 21% of their mean depth. Any that it didn't find in the gap (5) count as at its edge. The tests of the method as it's run here weren't blind: the calculation, and our rules for which values count, were refined after results on those cases had been seen, though nothing was fitted to them."}, "values": {"host_band_gap_eV": 2.4, "stable_charges": [1, 0, -1], "transition_levels": [{"charges": "+1/0", "above_valence_band_eV": 0.16, "below_conduction_band_eV": 2.25}, {"charges": "0/-1", "above_valence_band_eV": 0.47, "below_conduction_band_eV": 1.94}]}}, "DD-RSH-CAM": {"method": {"name": "DD-RSH-CAM supercell at one k-point, with the atoms relaxed from where r²SCAN left them after a search in PBEsol, and corrected for its size, with r²SCAN's changes of energy in a larger supercell of 96 atoms", "program": "Our DFT code, after the semilocal runs in VASP 6.6.1, with our own scripts for the search, the relaxations and the size correction", "known_error": "As it's run here, against 42 measured levels of 3d metals on a site (19 in Si or Ge), this method was 0.23 eV off on average, or 19% of the gap (89% at worst), where guessing mid-gap is 24% off. Any that it didn't find in the gap (7) count as at its edge. That missed our pass mark, since it often mistook the change from one guest to another. It gave no value for 3 more. As it's run here, 27 levels of 3d metals were 0.44 eV from measured ones on average, or 51% of their mean depth. We count that as a miss. Any that it didn't find in the gap (7) count as at its edge. It gave no value for 3 more, which may be the harder ones. The tests of the method as it's run here weren't blind: the calculation, and our rules for which values count, were refined after results on those cases had been seen, though nothing was fitted to them."}, "values": {"host_band_gap_eV": 2.55, "stable_charges": [1, 0, -1], "transition_levels": [{"charges": "+1/0", "above_valence_band_eV": 0.21, "below_conduction_band_eV": 2.33}, {"charges": "0/-1", "above_valence_band_eV": 0.41, "below_conduction_band_eV": 2.14}], "capture_of_a_carrier": {"charge_before": 0, "captures": "electron", "zero_phonon_line_eV": 2.14, "relaxation_energy_eV": 0.17, "mean_phonon_energy_meV": 38, "huang_rhys_factor": 4.6, "classical_barrier_to_nonradiative_capture_eV": 5.64, "emission_peak_if_radiative_eV": 1.97, "emission_width_at_300_K_eV": 0.24}}}}, "formation_energy_from_the_elements_in_mid_gap": {"about": "The guest comes from its element at 0 K, and any atom that it replaces returns to its own, so no compound limits their chemical potentials. The Fermi level is in the middle of HSE06's gap, and each method has its own lowest charge there. The elements have r²SCAN's structures and magnetic orders in each method, but for weak moments and moves worth under 0.05 eV, and any change that r²SCAN found in a larger supercell is added in each. Unless it's noted otherwise, the r²SCAN and rev-vdW-DF2 values are VASP's, shifted by our DFT code's difference from it on single points in r²SCAN. The HSE06 value comes from the same code and supercells as its levels, with no dispersion forces. The rev-vdW-DF2 value comes from single points in VASP on r²SCAN's structures and spins, at each charge within 0.5 eV of the lowest in r²SCAN. HSE06's and rev-vdW-DF2's formation energies haven't been checked against measurements. HSE06's value rests on elemental Mn, and a hybrid is poorly suited to a magnetic metal.", "r²SCAN": {"program": "VASP, shifted towards our DFT code", "charge": -1, "energy_eV": 0.33}, "HSE06": {"program": "our DFT code", "charge": -1, "energy_eV": -0.3, "by_charge_with_fermi_level_at_valence_band_top_eV": {"+1": 0.28, "0": 0.44, "−1": 0.91}}, "rev-vdW-DF2": {"program": "VASP, shifted towards our DFT code", "charge": -1, "energy_eV": 0.74}, "agreement": {"on_the_sign": "they disagree", "spread_eV": 1.04, "spread_as_percent_of_the_mean_size": 228}}, "explaining_quantities": {"about": "These are for the first supercell, and the charges that came out stable, except those whose energy is only an estimate. Each functional relaxes from the last one's structure, and stops once it's predicted to gain under 8 meV more (16 in r²SCAN, after its first step), so distances may be a few hundredths of an Å off its own minimum, or still the last one's. One k-point can split bonds that should be equal, by as much as 6% for a soft centre in a narrow gap, and so a splitting of that size doesn't show a real distortion. A guest's move off its site may be false too. Orbitals are Kohn–Sham ones at the supercell's one k-point, which misses the band edges, and count from that functional's own valence-band top with no correction for the cell's charge, so they aren't transition levels. The nearest atoms needn't all be bonded.", "host_band_edges_on_r²SCAN's_structure_with_the_mean_potentials_aligned": {"r²SCAN": {"valence_band_top_eV": 0.0, "conduction_band_bottom_eV": 2.06}, "HSE06": {"valence_band_top_eV": -0.28, "conduction_band_bottom_eV": 2.12}}, "host_static_permittivity_in_r²SCAN_principal_values": [10.2, 10.2, 10.2], "r²SCAN": {"moments_and_shares": "within VASP's atomic spheres", "nearest_atoms_of_the_replaced_atom_Å": {"P": [2.52, 2.52, 2.52, 2.52]}, "by_charge": {"+1": {"nearest_atoms_Å": {"P": [2.34, 2.34, 2.34, 2.34]}, "guest_off_its_site_Å": 0.03, "largest_move_of_a_host_atom_Å": 0.21, "the_cell's_moment_μB": 3, "moment_on_the_guest_μB": 3.45, "highest_filled_orbital": {"eV": -0.13, "percent_on_the_guest": 32}, "lowest_empty_orbital": {"eV": 0.26, "percent_on_the_guest": 39}}, "0": {"nearest_atoms_Å": {"P": [2.38, 2.39, 2.39, 2.39]}, "guest_off_its_site_Å": 0.01, "largest_move_of_a_host_atom_Å": 0.17, "the_cell's_moment_μB": 4, "moment_on_the_guest_μB": 3.82, "highest_filled_orbital": {"eV": 0.11, "percent_on_the_guest": 36}, "lowest_empty_orbital": {"eV": 0.46, "percent_on_the_guest": 43}}, "-1": {"nearest_atoms_Å": {"P": [2.43, 2.43, 2.43, 2.43]}, "guest_off_its_site_Å": 0.0, "largest_move_of_a_host_atom_Å": 0.09, "the_cell's_moment_μB": 5, "moment_on_the_guest_μB": 4.2, "highest_filled_orbital": {"eV": 0.34, "percent_on_the_guest": 42}, "lowest_empty_orbital": {"eV": 2.5, "percent_on_the_guest": 24}}}}, "HSE06": {"moments_and_shares": "Hirshfeld's and Voronoi's, in our DFT code", "nearest_atoms_of_the_replaced_atom_Å": {"P": [2.52, 2.52, 2.52, 2.52]}, "by_charge": {"+1": {"nearest_atoms_Å": {"P": [2.4, 2.41, 2.43, 2.43]}, "guest_off_its_site_Å": 0.02, "largest_move_of_a_host_atom_Å": 0.14, "the_cell's_moment_μB": 3, "moment_on_the_guest_μB": 3.98, "highest_filled_orbital": {"eV": -0.29, "percent_on_the_guest": 11}, "lowest_empty_orbital": {"eV": 0.43, "percent_on_the_guest": 17}}, "0": {"nearest_atoms_Å": {"P": [2.42, 2.42, 2.42, 2.42]}, "guest_off_its_site_Å": 0.0, "largest_move_of_a_host_atom_Å": 0.14, "the_cell's_moment_μB": 4, "moment_on_the_guest_μB": 4.15, "highest_filled_orbital": {"eV": -0.08, "percent_on_the_guest": 14}, "lowest_empty_orbital": {"eV": 0.64, "percent_on_the_guest": 22}}, "-1": {"nearest_atoms_Å": {"P": [2.45, 2.45, 2.45, 2.45]}, "guest_off_its_site_Å": 0.0, "largest_move_of_a_host_atom_Å": 0.07, "the_cell's_moment_μB": 5, "moment_on_the_guest_μB": 4.47, "highest_filled_orbital": {"eV": 0.08, "percent_on_the_guest": 18}, "lowest_empty_orbital": {"eV": 2.88, "percent_on_the_guest": 3}}}}, "DD-RSH-CAM": {"moments_and_shares": "Hirshfeld's and Voronoi's, in our DFT code", "nearest_atoms_of_the_replaced_atom_Å": {"P": [2.52, 2.52, 2.52, 2.52]}, "by_charge": {"+1": {"nearest_atoms_Å": {"P": [2.46, 2.47, 2.5, 2.51]}, "guest_off_its_site_Å": 0.02, "largest_move_of_a_host_atom_Å": 0.1, "the_cell's_moment_μB": 3, "moment_on_the_guest_μB": 4.39, "highest_filled_orbital": {"eV": -0.3, "percent_on_the_guest": 9}, "lowest_empty_orbital": {"eV": 0.54, "percent_on_the_guest": 12}}, "0": {"nearest_atoms_Å": {"P": [2.48, 2.48, 2.48, 2.49]}, "guest_off_its_site_Å": 0.0, "largest_move_of_a_host_atom_Å": 0.08, "the_cell's_moment_μB": 4, "moment_on_the_guest_μB": 4.5, "highest_filled_orbital": {"eV": -0.12, "percent_on_the_guest": 10}, "lowest_empty_orbital": {"eV": 0.6, "percent_on_the_guest": 14}}, "-1": {"nearest_atoms_Å": {"P": [2.49, 2.49, 2.49, 2.49]}, "guest_off_its_site_Å": 0.0, "largest_move_of_a_host_atom_Å": 0.04, "the_cell's_moment_μB": 5, "moment_on_the_guest_μB": 4.66, "highest_filled_orbital": {"eV": -0.03, "percent_on_the_guest": 12}, "lowest_empty_orbital": {"eV": 3.05, "percent_on_the_guest": 2}}}}}, "structure": {"host": {"relaxed_in": "r²SCAN", "relaxed_by": "our DFT code", "cell": {"a": 5.579}, "sites": [["In", "1a", 0, 0, 0], ["Al", "3c", 0, 0.5, 0.5], ["P", "4e", 0.261, 0.261, 0.261]], "starting_structure": "an ordered model of a disordered alloy, made by putting other elements into a structure from the Materials Project or the Crystallography Open Database and relaxing it with the learned potential PET-OMat"}, "defect_in_r²SCAN": {"supercell_vectors_Å": [[-5.579, -5.579, 5.579], [-5.579, 5.579, 5.579], [-5.579, 0.0, -11.159]], "the_16_nearest_atoms_from_the_guest_by_charge_Å": {"+1": [["P", 1.44, -1.26, -1.34], ["P", -1.43, -1.26, 1.36], ["P", -1.4, 1.37, -1.29], ["P", 1.39, 1.36, 1.31], ["Al", -0.04, -2.68, -2.72], ["Al", 0.05, -2.68, 2.73], ["Al", 0.02, 2.78, -2.74], ["Al", -0.03, 2.78, 2.75], ["Al", -2.81, -2.72, -0.02], ["Al", 2.81, -2.72, 0.02], ["Al", -2.81, 0.0, -2.75], ["Al", 2.81, 0.0, 2.76], ["Al", 2.8, 2.81, -0.05], ["Al", 2.82, 0.07, -2.8], ["Al", -2.81, 2.82, 0.06], ["Al", -2.82, 0.08, 2.81]], "0": [["P", -1.42, -1.3, 1.41], ["P", 1.41, 1.31, 1.41], ["P", 1.41, -1.31, -1.41], ["P", -1.41, 1.31, -1.4], ["Al", 0.01, -2.72, 2.76], ["Al", -0.01, -2.72, -2.76], ["Al", 2.77, -2.72, 0.01], ["Al", -2.76, -2.72, -0.01], ["Al", 0.0, 2.72, -2.77], ["Al", 2.76, 2.73, -0.01], ["Al", -0.01, 2.73, 2.77], ["Al", -2.76, 2.73, 0.01], ["Al", 2.81, -0.01, 2.81], ["Al", -2.81, -0.01, -2.81], ["Al", -2.82, 0.01, 2.82], ["Al", 2.82, 0.01, -2.82]], "-1": [["P", 1.4, 1.4, 1.4], ["P", -1.4, -1.4, 1.4], ["P", -1.4, 1.4, -1.4], ["P", 1.4, -1.4, -1.4], ["Al", 0.01, 2.76, 2.76], ["Al", -0.01, 2.76, -2.76], ["Al", -2.76, 2.76, -0.01], ["Al", -2.76, 0.02, -2.76], ["Al", 2.76, 2.76, 0.01], ["Al", 2.76, 0.02, 2.76], ["Al", -0.02, -2.77, 2.76], ["Al", -2.76, -0.02, 2.77], ["Al", -2.76, -2.77, 0.02], ["Al", 0.02, -2.77, -2.76], ["Al", 2.76, -2.77, -0.02], ["Al", 2.77, -0.02, -2.77]]}}}, "notes": {"on all the methods": ["Charges from +4 to −2 were calculated, in a supercell of 48 atoms whose images lie 9.7 Å apart. There, at one mean-value k-point, away from Γ, VASP relaxed 59 defect structures with PBEsol, and then, with r²SCAN, the best at each charge that the defect held. A relaxation stops, often at its first step in the second functional, once it is predicted to gain under 4 meV more in the first or 8 meV in the second (16 after its first step), and that gain is counted. One that runs out of steps may have up to 50 meV left. The size correction (after Kumagai and Oba) uses a static permittivity of 10.2. Of the structures in PBEsol, 24 began from random distortions, at charges of +2, +1, 0 and −1. Where PBEsol left other forms near the best there, the lowest few were relaxed in r²SCAN too. That stage found no clearly lower state that is counted.", "Only the nearest neighbours are listed, so longer bonds may be left out.", "Every value leaves out spin–orbit coupling, which in r²SCAN narrows the host's gap by 0.04 eV (2%).", "The host was relaxed with its symmetry kept. On a coarser k-mesh that both codes took, VASP's gap with the supercell's PAW files differs from our DFT code's in HSE06 by +0.001 eV (+0.1%), and in DD-RSH-CAM by +0.004 eV (+0.1%).", "DD-RSH-CAM's share of exact exchange comes from the electronic permittivity in r²SCAN, and wasn't made self-consistent. Fitted to the screening in the random-phase approximation on r²SCAN's bands, its inverse range is 1.23 Å⁻¹.", "The search can still miss a lower structure. In 91 settled defects of a random sample, twelve further random starting structures at each charge that they held lowered the least energy at some Fermi level by over 0.1 eV in 11, in r²SCAN's first supercell. The median of those falls was 0.4 eV (17% of the gap), and the largest 1.9 eV. Counting unstable charges too, 27 of 424 states fell by over 0.1 eV. This record's values include no such further random structures.", "To scale any error here, 0.1 eV is 4.2% of this crystal's gap in HSE06. The tests and other runs of ours that the methods' notes cite mostly used earlier builds of the programs."], "on r²SCAN": ["Aligned by the mean electrostatic potential, HSE06's valence-band top lies 0.28 eV below r²SCAN's, and its conduction-band bottom 0.06 eV above r²SCAN's, whose gap is 2.06 eV with the supercell's settings. Unless it is said below, a deep level stays put while those edges move, so its depth changes by that edge's shift.", "With r²SCAN, VASP also relaxed the states that are stable or nearly so in a larger supercell, of 96 atoms whose images lie 13.7 Å apart, and corrected them likewise. That changed their energies by −0.26 eV at +2, −0.15 eV at +1, −0.02 eV at 0 and −0.02 eV at −1. The results include those changes, while the structures and the relaxation that follows a capture are the first cell's. Any other charge takes the change of the nearest one that was repeated. Counting from the valence-band top, the first cell alone gave (+1/0) at 0.28 eV; (0/−1) at 0.76 eV. A still larger cell might move (+1/0) by up to as much again, either way.", "At a charge of +1, with three unpaired electrons and 86% of the atoms' spin on one Mn, it has 4 P at 2.34 Å, where In had 4 P at 2.52 Å. At a charge of 0, with four unpaired electrons and 92% of the atoms' spin on one Mn, it has 4 P at 2.39 Å, where In had 4 P at 2.52 Å. At a charge of −1, with five unpaired electrons and 97% of the atoms' spin on one Mn, it has 4 P at 2.43 Å, where In had 4 P at 2.52 Å.", "These energies put the crystal 12 meV per atom above its competing phases of other formulas, which is within the functional's error, so it is taken as level with them, which narrows the chemical potentials' range or fixes them.", "Of that relaxation, 0.06 eV is the correction for the cell's size, mostly for the ions' polarisation beyond it. The motion and its forces are only those within the cell. By the forces that set off that motion, the phonons' mean energy is 38 meV, and so the Huang–Rhys factor is 7.4. That makes the band 0.24 eV wide at half its height in the cold, and 0.31 eV at 300 K. The two states' parabolas cross 1.6 eV up, which is the classical barrier to capture without light. Any error in HSE06's gap passes into these energies. Stiff modes rule the phonons' mean energy, so the Huang–Rhys factor is a lower bound. This isn't the light of a transition within Mn's own d or f shells, which wasn't calculated. In our tests of an earlier version of this method in GaN, emission peaks were 0.15 to 0.9 eV too low, or 4 to 26% of its gap.", "Where Mn has a partly filled d or f shell, its levels are less sure, since r²SCAN misplaces such a shell.", "No formation energy is given at a charge of +4, where the spin that lay lowest in PBEsol had some of its charge in a band, so that the one that was kept may be an excited state.", "With the Fermi level less than 0.38 eV below the conduction-band bottom its energy is below zero, so it would form until it had pushed the Fermi level back.", "At a charge of −2, where it isn't stable, the last carriers may be the band's own, which only so small a cell holds near the defect. HSE06 often makes so wide a gap too narrow, by a few tenths of an eV or, in the widest, by over 2 eV, so levels may lie further from one edge or both than is given, and one just inside the true gap may be missed. The edges' error also passes into the formation energies of charged states, and of those with a shallow or localised carrier.", "The chemical potentials rest on energies at 0 K in r²SCAN, by our DFT code, of the elements, the host and any competing phases, each relaxed within its symmetry and searched for lower magnetic states in small cells. Those phases were picked from lists of known and predicted crystals by earlier calculations and learned potentials' estimates, so one may have been missed. Unmeasured cells that seem to be only the host with a little of the guest weren't counted.", "The formation energy depends only on the difference between the two chemical potentials, and other pairs may give the same."], "on HSE06": ["Our DFT code then relaxed the perfect cell and seven of the defect's structures in HSE06, on the same lattice. The perfect cell's atoms moved by up to 0.01 Å, which gained 0.00 eV, and the defect's structures were given the same moves beforehand. The valence-band top and the gap of 2.40 eV are HSE06's by our DFT code for the crystal's own cell, whose atoms were relaxed likewise, but on a k-mesh and with its symmetry kept. That hardly changed the gap.", "At each structure's end our DFT code searched for a lower electronic state, with the net spin free. The atoms were held in that search, so it can miss a state that is lower only once they have moved. For the states that count it found none more than 0.03 eV lower.", "With r²SCAN, VASP also relaxed the states that are stable or nearly so in a larger supercell, of 96 atoms whose images lie 13.7 Å apart, and corrected them likewise. That changed their energies by −0.26 eV at +2, −0.15 eV at +1, −0.02 eV at 0 and −0.02 eV at −1. HSE06 wasn't run in that cell, and its energies at those charges are given the same changes. A still larger cell might move a level by up to as much again, either way. Any other charge takes the change of the nearest one that was repeated.", "Counting from the valence-band top, the study from r²SCAN's energies, in the same gap, has (+1/0) at 0.41 eV; (0/−1) at 0.76 eV.", "At a charge of +1, with three unpaired electrons and 80% of the atoms' spin on one Mn, it has 4 P at 2.40 to 2.43 Å, where In had 4 P at 2.52 Å. At a charge of 0, with four unpaired electrons and 92% of the atoms' spin on one Mn, it has 4 P at 2.42 Å, where In had 4 P at 2.52 Å. At a charge of −1, with five unpaired electrons and 89% of the atoms' spin on one Mn, it has 4 P at 2.45 Å, where In had 4 P at 2.52 Å.", "In HSE06 some of the charge is in a band at a charge of +4 and −2, so those are left out.", "The defect's own relaxation in HSE06 gained 0.12 eV at +2, 0.09 eV at +1, 0.04 eV at 0 and 0.02 eV at −1.", "Of that relaxation, 0.06 eV is the correction for the cell's size, mostly for the ions' polarisation beyond it. The motion and its forces are only those within the cell. By the forces that set off that motion, the phonons' mean energy is 37 meV, and so the Huang–Rhys factor is 6.7. That makes the band 0.23 eV wide at half its height in the cold, and 0.29 eV at 300 K. The two states' parabolas cross 2.8 eV up, which is the classical barrier to capture without light. Any error in HSE06's gap passes into these energies. Stiff modes rule the phonons' mean energy, so the Huang–Rhys factor is a lower bound. This isn't the light of a transition within Mn's own d or f shells, which wasn't calculated. This hybrid's light, as it's calculated here, wasn't checked against measurement.", "Where Mn has a partly filled d or f shell, its levels are less sure, since its starting structures and spins come from semilocal functionals, and a hybrid too can misplace such a shell.", "HSE06 often makes so wide a gap too narrow, by a few tenths of an eV or, in the widest, by over 2 eV, so levels may lie further from one edge or both than is given, and one just inside the true gap may be missed."], "on DD-RSH-CAM": ["Our DFT code then relaxed the perfect cell and seven of the defect's structures in DD-RSH-CAM, on the same lattice. The perfect cell's atoms hardly moved. The valence-band top and the gap of 2.55 eV are DD-RSH-CAM's by our DFT code for the crystal's own cell, whose atoms were relaxed likewise, but on a k-mesh and with its symmetry kept. That hardly changed the gap. DD-RSH-CAM's share of exact exchange falls from 100% at short range to 13% at long range, which is the inverse of the crystal's electronic permittivity, and is half way between at 0.4 Å.", "At each structure's end our DFT code searched for a lower electronic state, with the net spin free. The atoms were held in that search, so it can miss a state that is lower only once they have moved. For the states that count it found none more than 0.03 eV lower.", "With r²SCAN, VASP also relaxed the states that are stable or nearly so in a larger supercell, of 96 atoms whose images lie 13.7 Å apart, and corrected them likewise. That changed their energies by −0.26 eV at +2, −0.15 eV at +1, −0.02 eV at 0 and −0.02 eV at −1. DD-RSH-CAM wasn't run in that cell, and its energies at those charges are given the same changes. A still larger cell might move a level by up to as much again, either way. Any other charge takes the change of the nearest one that was repeated.", "As the Fermi level rises through the gap, the defect's charge goes from +1 to 0, then −1. (+1/0) lies 0.21 eV above the valence-band top and 2.33 eV below the conduction-band bottom. (0/−1) lies 0.41 eV above the valence-band top and 2.14 eV below the conduction-band bottom.", "Counting from the valence-band top, the study from r²SCAN's energies, in HSE06's gap of 2.4 eV, has (+1/0) at 0.41 eV; (0/−1) at 0.76 eV.", "At a charge of +1, with three unpaired electrons and 76% of the atoms' spin on one Mn, it has 4 P at 2.46 to 2.51 Å, where In had 4 P at 2.52 Å. At a charge of 0, with four unpaired electrons and 89% of the atoms' spin on one Mn, it has 4 P at 2.48 Å, where In had 4 P at 2.52 Å. At a charge of −1, with five unpaired electrons and 93% of the atoms' spin on one Mn, it has 4 P at 2.49 Å, where In had 4 P at 2.52 Å.", "In DD-RSH-CAM some of the charge is in a band at a charge of +4 and −2, so those are left out.", "The defect's own relaxation in DD-RSH-CAM gained 0.51 eV at +2, 0.35 eV at +1, 0.15 eV at 0 and 0.06 eV at −1.", "At a charge of 0 the defect can capture an electron from the conduction-band bottom, which frees 2.14 eV. The atoms then move, by 1.5 amu^½ Å in mass-weighted distance, and give 0.17 eV to phonons, so the emission peaks at 1.97 eV. Of that relaxation, 0.06 eV is the correction for the cell's size, mostly for the ions' polarisation beyond it. The motion and its forces are only those within the cell. By the forces that set off that motion, the phonons' mean energy is 38 meV, and so the Huang–Rhys factor is 4.6. That makes the band 0.19 eV wide at half its height in the cold, and 0.24 eV at 300 K. The two states' parabolas cross 5.6 eV up, which is the classical barrier to capture without light. Any error in DD-RSH-CAM's gap passes into these energies. Stiff modes rule the phonons' mean energy, so the Huang–Rhys factor is a lower bound. This isn't the light of a transition within Mn's own d or f shells, which wasn't calculated. This hybrid's light, as it's calculated here, wasn't checked against measurement.", "Where Mn has a partly filled d or f shell, its levels are less sure, since its starting structures and spins come from semilocal functionals, and a hybrid too can misplace such a shell.", "The charge 0 is stable by only 0.10 eV, which is within this method's error, so it may not be stable at all.", "The search can miss holes that are trapped on separate anions, and the hybrid was given a further start for them only where its notes say so, on one choice of atoms. So a state with several holes may lie lower than any here, by some tenths of an eV or more, which would move or add levels on the valence band's side."]}, "run_times": ["HSE06 single point, with a search for lower states, in our DFT code, 2 runs (48 atoms): 114 to 131 s each on 8 vCPUs (AMD EPYC, Intel Xeon).", "HSE06 relaxation, with a search for lower states, in our DFT code, 8 runs (48 atoms): 143 to 550 s each on 8 vCPUs (AMD EPYC, Intel Xeon).", "HSE06 band edges of the host in our DFT code, 2 runs (8 atoms): 6 to 10 s each on 16 vCPUs (AMD EPYC, Intel Xeon).", "HSE06 relaxation of the host's own cell in our DFT code (8 atoms): 13 s on 8 vCPUs (AMD EPYC).", "DD-RSH-CAM single point, with a search for lower states, in our DFT code, 2 runs (48 atoms): 158 to 297 s each on 8 vCPUs (Intel Xeon).", "DD-RSH-CAM relaxation, with a search for lower states, in our DFT code, 8 runs (48 atoms): 64 to 1,292 s each on 8 vCPUs (AMD EPYC, Intel Xeon).", "DD-RSH-CAM band edges of the host in our DFT code, 2 runs (8 atoms): 11 to 21 s each on 16 vCPUs (Intel Xeon).", "DD-RSH-CAM relaxation of the host's own cell in our DFT code (8 atoms): 36 s on 8 vCPUs (Intel Xeon).", "HSE06 single point of a reference in our DFT code, 2 runs (1 to 29 atoms): 24 to 716 s each on 8 vCPUs (AMD EPYC).", "r²SCAN single point, with a search for lower states, in our DFT code, 4 runs (48 atoms): 62 to 150 s each on 8 vCPUs (Intel Xeon).", "r²SCAN single point of a reference in our DFT code, 2 runs (1 to 29 atoms): 11 to 75 s each on 8 vCPUs (AMD EPYC, Intel Xeon)."]}